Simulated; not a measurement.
{"formula": "Fe2Pd8Bi", "space_group": "C2/m", "property": "magnetic ground state among collinear orders", "method": {"name": "r²SCAN", "program": "dft", "known_error": "On metals of V to Ni other than oxides and halides in our tests, it told rightly whether a magnet has a net moment or is an antiferromagnet in 82 of 96, made strong magnets' net moments 14% too large on average, and gave moments to 13 of 22 that have no magnetic order. Its competing phases and elements may have used any of our builds. Put on one zero, their energies agreed within 0.13 meV per atom in nine of ten, but about one magnetic run in fifty ended in another state."}, "notes": ["The moments are spins alone, and a site's is that within a sphere whose radius is about 0.4 of its atom's shortest bond.", "A label such as Pd1 counts that element's sites, in the structure's order.", "The values with spin–orbit coupling rest on a further run, with no atom moved and the spins started along c. All the others leave it out.", "Moments that are too large can reverse the polarisation's sign, as they do in iron.", "r²SCAN puts the magnetic metals Cr, Fe and Co too low in energy beside many of their compounds, so one that has been made can seem unstable, most of all where that element is among its competing phases.", "In our tests r²SCAN made most magnetic metals' net moments too large, a few by over half. A weak moment can be several times too large, and even a large one may not be real."], "caution": "Some of these results are doubtful; see the notes after them.", "structure": {"cell": {"a": 13.991, "b": 4.032, "c": 6.29, "beta": 106.64}, "sites": [["Fe", "4i", 0.2786, 0, 0.347], ["Pd", "4i", 0.1027, 0, 0.4729], ["Pd", "4i", 0.1831, 0, 0.924], ["Pd", "4i", 0.3437, 0, 0.7735], ["Pd", "4i", 0.4543, 0, 0.274], ["Bi", "2a", 0, 0, 0]], "relaxed_in": "r²SCAN", "starting_structure": "a calculated one from the Alexandria database"}, "values": {"magnetic_order": "ferromagnetic", "kind_of_order_is_decided_in_this_method": true, "net_moment_μB_per_formula_unit": 8.26, "magnetisation_T": 0.57, "site_moments_μB": {"Fe": 3.51, "Pd1": 0.21, "Pd2": 0.18, "Pd3": 0.25, "Pd4": 0.12}, "spin_polarisation_at_fermi_level_percent": -44, "with_spin_orbit": {"sizes_of_spin_moments_μB": {"Fe": 3.52, "Pd": {"from": 0.13, "to": 0.27}}, "net_spin_moment_μB_per_formula_unit": 8.41}, "without_it_on_the_same_k_points": {"sizes_of_spin_moments_μB": {"Fe": 3.52, "Pd": {"from": 0.13, "to": 0.27}}, "net_spin_moment_μB_per_formula_unit": 8.43}, "list_of_orders": [{"order": "parallel spins", "energy_meV_per_magnetic_atom": 0}, {"order": "spins opposed in none of the Fe–Fe pairs at 3.05 Å, none at 4.66 Å and half at 5.94 Å", "energy_meV_per_magnetic_atom": 7.0}, {"order": "spins opposed in none of the Fe–Fe pairs at 3.05 Å, none at 4.66 Å and all at 5.94 Å", "energy_meV_per_magnetic_atom": 16.4}, {"order": "spins opposed in none of the Fe–Fe pairs at 3.05 Å, all at 4.66 Å and none at 5.94 Å", "energy_meV_per_magnetic_atom": 35}, {"order": "spins opposed in all of the Fe–Fe pairs at 3.05 Å, none at 4.66 Å and none at 5.94 Å", "energy_meV_per_magnetic_atom": 75}]}, "ground_state": {"method": "r²SCAN", "program": "dft", "energy_above_hull_meV_per_atom": 20}, "notes_on_the_results": {"notes": ["By their coarse meshes of k-points, the list's energies can be several meV off.", "The polarisation is averaged over about 0.1 eV, and is negative since it favours the minority spin.", "This is the lowest state found from 14 collinear starts. The list's distances and energies, per Fe, are from rougher runs with fewer k-points, on the structure relaxed from parallel spins. With the two compared states relaxed and with the full k-points, the best other state of short period (spins opposed in none of the pairs at 3.05 Å, none at 4.66 Å and all at 5.94 Å) lies 16.3 meV per Fe higher. An order that turns over less often, as with two layers up and two down, or unevenly, as with one spin in four, lies closer to parallel spins, at +5.9 meV per Fe with the full k-points, but isn't counted as the best other state. The list leaves out further states, from +43 up."]}}